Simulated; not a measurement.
{"formula": "Y2CuSi", "space_group": "P2_1/m", "property": "Bader charges", "method": {"name": "r²SCAN, with Bader's analysis of the density", "program": "our DFT code", "known_error": "In our tests on over 100 crystals, our DFT code's and VASP's mean charges of an element differed by 0.01 e in the median, and by about 0.3 e at most, in perchlorates, where our DFT code's match a calculation with all the electrons."}, "notes": ["Sites are numbered by element in the order of the structure's list, and are given only where an element's atoms differ by 0.05 e or more.", "A Bader charge is not an oxidation state: in a salt it's usually smaller, and in an alloy it also counts how the atoms share the space.", "Our own script averages the atoms' charges, and gives any maximum of the density on a bond between two like atoms of a non-metal or metalloid to those atoms.", "Electrons between the atoms, as in an electride, count as an atom's unless the density has a maximum there.", "The remaining notes are on the crystal's structure and ground state.", "r²SCAN can give a metal moments that are too large, or that the real one lacks, and can choose the wrong order."], "values": {"mean_charges_e": {"Y": 1.54, "Cu": -1.28, "Si": -1.8}, "charges_of_unlike_sites_e": {"Y1": 1.56, "Y2": 1.51}, "mean_basin_volumes_Å3": {"Y": 17.6, "Cu": 23.6, "Si": 29.4}}, "structure": {"cell": {"a": 5.871, "b": 4.09, "c": 7.79, "beta": 109.54}, "sites": [["Y", "2e", 0.2041, 0.25, 0.4143], ["Y", "2e", 0.2172, 0.25, 0.9396], ["Cu", "2e", 0.6133, 0.25, 0.7754], ["Si", "2e", 0.6448, 0.25, 0.2894]], "relaxed_in": "r²SCAN", "starting_structure": "a calculated one from the Alexandria database"}, "ground_state": {"method": "r²SCAN", "program": "our DFT code", "energy_above_hull_meV_per_atom": 17, "magnetic_order": "ferromagnetic", "kind_of_order_is_decided_in_this_method": false}, "run_times": {"this_property": ["Our DFT code, r²SCAN single point with Bader charges (8 atoms, 490 k-points, spin-polarised): 38 s on 16 vCPUs (AMD EPYC)."]}}